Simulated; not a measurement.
{"formula": "La2NiAl", "space_group": "R3m", "property": "optical response and colour of a metal", "method": {"name": "r²SCAN", "program": "dft", "known_error": "In our tests on 21 metals, its reflectance near 633 nm missed the measured one by 4 percentage points in the median, but by 19 to 28 in copper, TiN and AuAl₂, and in an earlier test by 38 in VN."}, "notes": ["The spectrum is that of independent particles, without local fields or spin–orbit coupling. The free electrons' damping isn't calculated, but taken as 0.1 eV. The transitions between bands are smeared by 0.1 eV, and their lifetimes, which would smooth peaks and dips, are left out.", "A reflectance is a flat surface's at normal incidence, and the colour is that of its mirror reflection in daylight. They and ε are means over polarisations. The film is free-standing and has that mean ε, and the sunlight is AM1.5G. The sphere is far smaller than the wavelength, and a value for a range is a mean over photon energy. The dip is the lowest clear local minimum from 390 to 750 nm, and its place is only rough.", "r²SCAN misplaces the f levels of La, so the transitions from or to them are unreliable.", "The lowest plasmon is taken as the first energy at which ε₁ rises through zero with an ε₂ under 2, or under 5 if that zero is sharp. The strongest peak of energy loss can lie far higher. Over 8 eV ε₁ often grazes zero, so the plasmon can be many eV wide, and another zero could have counted. Its energy hasn't been tested against measurement."], "structure": {"cell": {"a": 4.453, "c": 17.114}, "sites": [["La", "3a", 0, 0, 0], ["La", "3a", 0, 0, 0.2006], ["Ni", "3a", 0, 0, 0.4261], ["Al", "3a", 0, 0, 0.7698]], "relaxed_in": "r²SCAN", "starting_structure": "a calculated one from the Alexandria database"}, "values": {"unscreened_plasma_energy_of_free_electrons_eV": 3.28, "least_unscreened_plasma_energy_over_polarisations_eV": 3.2, "polarisation_of_plasmon_and_onset": "none, as they are those of the mean ε", "lowest_plasmon_eV": 12.15, "interband_onset_eV": null, "reflectance_percent": {"450 nm": 59, "550 nm": 58, "633 nm": 58, "650 nm": 58}, "permittivity_at_633_nm": {"ε1": -2.3, "ε2": 24}, "dip_in_reflectance": {"wavelength_nm": 580, "reflectance_percent": 56}, "interband_ε2": {"0.5 eV": 84, "0.75 eV": 51, "1 eV": 32, "1.25 eV": 31, "1.5 eV": 26, "2 eV": 23, "3 eV": 12, "5 eV": 4.8}, "plasmonic_quality_−ε1/ε2_at_633_nm": 0.1, "colour_CIELAB": {"L*": 81, "a*": -2, "b*": -1, "C*": 2}, "sunlight_absorbed_by_an_opaque_piece_percent": 39, "daylight_through_a_10_nm_film_percent": 19, "width_of_hyperbolic_range_eV": 0.0, "absorption_of_a_small_sphere_in_water_um2_per_um3": {"400 to 700 nm": 15, "700 to 1350 nm": 5.1}, "mean_interband_ε2_from_800_to_2500_nm": 42}, "ground_state": {"method": "r²SCAN", "program": "dft", "energy_above_hull_meV_per_atom": 92, "magnetic_order": "none"}, "notes_on_the_results": {"notes": ["The free electrons' plasma energy is 3.28 eV (3.2 across c and 3.4 along c). The mean ε₁ first rises through zero at 0.41 eV, but with an ε₂ of 97 that is too damped to count as a plasmon. The lowest zero that is sharp, or has little loss, is the plasmon at 12.15 eV.", "Up to 8 eV, the mean ε₂ of the transitions between bands has a local peak of 84 at 0.4 eV. It is already over 1 at 0.3 eV, the lowest energy that is looked at, so no onset is given. A clear window, in which it stays under 1 just above the plasmon, is looked for only where the plasmon lies under 5 eV.", "The absorption of a small sphere of it in water has no strong, clear peak between 0.5 and 5 eV, but rises to 101 μm² per μm³ by 5 eV. The sphere's plasmon needs ε₁ near −3.5 and a small ε₂.", "From 1.09 eV to 1.94 eV, ε₁ is negative for one polarisation and positive for another, and that is the widest of several such stretches. But to count as hyperbolic it has to be larger in size than ε₂ in both, and no such range is 0.05 eV wide. Within that stretch it comes nearest at 1.37 eV, where ε is −3.7 + 31i across c and 3.7 + 29i along c."]}, "run_times": {"this_property": ["r²SCAN single point with independent-particle optics (4 atoms, 675 k-points, 79 bands, k·p interpolation between the k-points): 86 s on 4 vCPUs (Intel Xeon)."]}}